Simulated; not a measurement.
{"formula": "ScTiSn", "space_group": "P4/nmm", "property": "a calculation that gave no result", "of": {"calculation": "magnetocrystalline anisotropy", "settings": {"functional": "r2SCAN", "self-consistent": false}}, "method": {"name": "magnetocrystalline anisotropy, for the crystal as relaxed in r²SCAN", "program": "dft"}, "notes": ["The remaining notes are on the crystal's structure and ground state.", "r²SCAN can give a metal moments that are too large, or that the real one lacks, and can choose the wrong order."], "structure": {"origin_choice": 2, "cell": {"a": 4.12, "c": 7.644}, "sites": [["Sc", "2c", 0.25, 0.25, 0.3366], ["Ti", "2a", 0.75, 0.25, 0], ["Sn", "2c", 0.25, 0.25, 0.7319]], "relaxed_in": "r²SCAN", "starting_structure": "a calculated one from the Alexandria database"}, "ground_state": {"method": "r²SCAN", "program": "dft", "energy_above_hull_meV_per_atom": 0, "magnetic_order": "antiferromagnetic"}, "notes_on_the_results": {"notes": ["The anisotropy is not settled, since the spins' response to spin–orbit coupling could not be solved."]}, "run_times": {"this_calculation": ["r²SCAN single point with force-theorem magnetic anisotropy, stopped by an error (12 atoms, 243 k-points, spin-polarised): 25 s on 16 vCPUs (AMD EPYC)."]}}